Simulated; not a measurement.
{"film": "amorphous In–Zn oxide (In:Zn = 2:1)", "defect": "one added H", "series": "Added H atoms in amorphous In–Zn oxide (In:Zn = 2:1), from site to site", "method": "Plane-wave PAW DFT in our DFT code, at the one k-point (¼, ¼, ¼) and at the film's own fixed lattice. r²SCAN found the structures, with the middle of a smooth cutoff at 330 eV in the searches and then at 540 eV. HSE06, DD-PBE0 and HISS are single points at those structures, at 510 eV. DD-PBE0 has 1/ε∞ = 0.246 of exact exchange, by the film's calculated ε∞, and HISS is a double range-separated hybrid. An even number of electrons was relaxed without spin, and then tested for a lower magnetic state in r²SCAN, but in the hybrids only at saddles with a narrow gap. \"HSE06, relaxed\" is no single point, but has each structure converged again in HSE06. At each charge DFT relaxed starting structures about the site, and for a full shell that stayed there a learned potential proposed more. The lowest form at the site was taken, which needn't be the lowest in the cell. Where hops were searched, it then settled, step by step, into any lower minimum that it reaches with its electrons kept, either over less than 0.2 eV or, if that minimum is no hop away, by a way no higher than its lowest hop. Values are for the settled form unless they say otherwise. H was searched throughout one sphere, of radius 3.5 Å about an O, so its forms lie at different places. At +1 it's a hydroxyl. At −1 it was searched as H⁻ on metal, and separately as a hydroxyl beside two electrons that metals trap within 4.2 Å of the H, and a level takes the lower of those in each method unless it says otherwise. That second search mostly began by drawing two metals together as the O between them made way. It had no learned potential, hops or settling, so how fast its form arises is unknown, and charge 0 wasn't started from it. A hop moves an O or H by over 1.5 Å to another site, or changes what an H is bonded to. It keeps any trapped electrons at every minimum and saddle on its way, and in r²SCAN has a barrier back of at least 0.15 eV. Its barrier is r²SCAN's highest saddle over the start, with no zero-point energy or correction for images. Where it has several, those within 0.1 eV of that one were tested too, and some lower ones, as where its prefactor is large. Its rate adds the waiting time over any of them that lengthens the wait by a quarter or more in some method. An untested one may still be the slowest. A rate is along that one way, and counts no time in any minimum but the start. A hop's end may fall further. A single hop may be undone, so these aren't the activation energies of diffusion. Climbing-image nudged elastic bands (NEBs) ran towards the likeliest neighbouring minima. A saddle was sought at each hump, and any that converged was relaxed down both sides, until saddles, or NEBs with no hump, joined the two ends, or a few rounds had run. The lowest hops found are given, with each sort of end in turn. Rates are from harmonic transition-state theory with quantum modes and no thermal expansion, times Skodje and Truhlar's tunnelling factor for a parabolic barrier. A prefactor is one saddle's rate divided by exp(−barrier/kT), so it includes the zero-point energy, which the barrier leaves out. Every method's rate has r²SCAN's prefactor, in which any other mode within 15 cm⁻¹ of zero counts as 15. The modes are the whole cell's, at the lower cutoff. Structures and charges are r²SCAN's. In, Ga and Zn count as bonded to O within 2.65, 2.35 and 2.5 Å, and to H within 2.45, 2.2 and 2.25. A bond to O is broken or made if it passes that by 0.15 Å on both sides. Coordinates are in Å from the O, the vacant site, the H or the middle of two H.", "film's_making": "The film is modelled by 8 cubic, periodic and stoichiometric cells of 168 atoms, with no surface and no hydrogen of their own. A learned potential cooled each from a melt, at 30 K/ps from 1,900 to 700 K, at no pressure. Most compositions were cooled more slowly, but those like this one then tend to crystallise. r²SCAN relaxed the cells to zero pressure, though a cube keeps a shear stress of about 1 GPa, and aged them: it put a vacancy (neutral, and +2) or a proton at each O, or a hydride beside each metal atom, relaxed, undid that and relaxed again, and kept any form that was over 0.04 eV lower with no O–O or metal–metal bond. A wider search can still find lower ones. A sputtered or ALD film isn't made so, and its structure may differ.", "known_errors": "At 34 sites r²SCAN's search was repeated with twice the effort and another seed. Of their 50 lowest barriers, 37 stayed within 0.05 eV. The rest moved by a median of 24%, and three several-fold, mostly as the defect began in another form. At the full cutoff and with opposite finite differences, 12 hops' r²SCAN prefactors moved by 0.08 of a decade (root mean square; 20%), but the harmonic approximation itself wasn't tested. Converged again in cells eight times as large, in r²SCAN at the lower cutoff, 61 barriers moved by 0.10 eV (root mean square; 12% of their mean), and most where the defect rearranges the film widely. Nine more had saddles whose filled level lay over r²SCAN's conduction edge or within 0.3 eV of it, and at least four of those ionised. Even with their electrons kept at the defect, the nine fell by 25% on average (17% in HSE06 at those structures), and two by over 75%. At the same structures, 31 r²SCAN barriers differed in VASP by 0.05 eV (root mean square; 6%). Against the RPA at the same structures, 36 barriers of defects with H were on average 12% lower in r²SCAN, and 7 to 8% in HSE06 and DD-PBE0, while HISS's scattered by 12%. For 24 of bare vacancies, the root mean square difference was 5% in HSE06 and DD-PBE0, 10% in r²SCAN and 14% in HISS. ", "lab_check": "We found no measurement of single hops in a film, or of H⁻'s, so only H⁺'s long-range diffusion was tested. For H⁺ in crystalline In₂O₃, HSE06's diffusivity at 450 °C was 6 times the measured one, within our bar of 30 times, but its activation energy was 44% (0.21 eV) too high, which misses our bar of 25%. In amorphous InGaZnO₄, HSE06's diffusivity (a geometric mean of eight cells) was off from four measured ones by a factor of 12 (from the logarithms' root mean square), within the bar of 30, being about 12 times too low at 100 °C and 19 times too high at 400. Its activation energy was 54% (0.44 eV) over the slope through those four, which misses the bar of 25%, and the other methods' were 46 to 68% over. The search was widened after the first comparison, in which HSE06 had a factor of 14 and 61%. The four are from one study, by way of a later paper's figure, of films rich in H whose ratio we took to be 1:1:1, and don't lie on one line: deuterium's slope up to 200 °C is 0.89 eV, and H's from 300 °C is 1.29. In crystalline ZnO, where we set no bar as measured slopes disagree, HSE06's diffusivity at 300 °C was about 85 times two measured ones, which traps may lower. Models of films' anneals and transistors' drift that were built on like calculations have missed their tests against measurements.", "cell": {"atoms": "In48 Zn24 O96", "side_Å": 13.0, "film's_density_g/cm³": 6.48}, "site": "cell 2, site 93, an O that was chosen at random, apart from its cell's others", "charges": [{"charge": "+1", "start": {"hydrogen_is": "a hydroxyl", "hydrogen": [{"nearest_O_Å": 0.991, "next_O_Å": 1.77, "between_those_O_Å": 2.73, "nearest_O's_metals": "In at 2.17 Å (5 O), In at 2.19 Å (6 O)", "Bader_charge_e": 0.6}]}, "search": "17 relaxations at neighbouring places, 23 NEBs and 31 saddles", "hops": [{"hop": "the proton moves to another O", "saddles_on_the_way": 1, "H_moves_Å": [0.72], "film's_change": {"furthest_move": "O by 0.29 Å"}, "saddle": {"its_unstable_mode_moves_most": "H", "hydrogen": [{"nearest_O_Å": 1.189, "next_O_Å": 1.29, "between_those_O_Å": 2.48, "nearest_O's_metals": "In at 2.21 Å (6 O), In at 2.21 Å (6 O), In at 2.24 Å (5 O)", "Bader_charge_e": 0.61}], "atoms_within_3.5_Å_of_the_moving_H_xyz": "H 0.00 0.00 0.00; O -0.76 0.87 0.28; O 0.73 -1.02 -0.31; In -1.13 -2.04 -0.43; O 1.35 0.20 2.16; In 0.58 2.21 1.42; O -1.72 -1.51 1.47; In 2.43 -1.24 1.00; In -1.20 2.32 -1.38; O 0.41 1.58 -2.47; In -2.56 0.38 1.45; O -1.70 -1.10 -2.30; In 2.33 1.17 -1.66; O 2.08 2.34 0.03; In -0.25 -1.04 3.05", "imaginary_wavenumber_cm⁻¹": 939}, "end": {"hydrogen_is": "a hydroxyl", "hydrogen": [{"nearest_O_Å": 0.987, "next_O_Å": 1.91, "between_those_O_Å": 2.9, "nearest_O's_metals": "In at 2.24 Å (6 O), In at 2.25 Å (6 O), In at 2.28 Å (5 O)", "Bader_charge_e": 0.6}]}, "end_over_the_start_eV": {"r²SCAN": 0.05, "HSE06": 0.05, "DD-PBE0": 0.05, "HISS": 0.05, "HSE06, relaxed": 0.06}, "barrier_eV": {"r²SCAN": 0.27, "HSE06": 0.3, "DD-PBE0": 0.31, "HISS": 0.38, "HSE06, relaxed": 0.31}, "barrier's_range_across_methods": {"eV": 0.1, "percent_of_their_mean": 32}, "zero-point_change_eV": -0.12, "rates": {"100 °C": {"prefactor_THz": 120.0, "log10_of_the_rate_per_second": {"r²SCAN": 10.4, "HSE06": 10.0, "DD-PBE0": 9.9, "HISS": 9.0, "HSE06, relaxed": 9.9}, "range_in_decades": 1.4, "H's_rate_over_D's": 4.3}, "250 °C": {"prefactor_THz": 35.0, "log10_of_the_rate_per_second": {"r²SCAN": 10.9, "HSE06": 10.6, "DD-PBE0": 10.6, "HISS": 9.9, "HSE06, relaxed": 10.6}, "range_in_decades": 1.0, "H's_rate_over_D's": 2.8}, "400 °C": {"prefactor_THz": 19.0, "log10_of_the_rate_per_second": {"r²SCAN": 11.2, "HSE06": 11.0, "DD-PBE0": 11.0, "HISS": 10.5, "HSE06, relaxed": 11.0}, "range_in_decades": 0.8, "H's_rate_over_D's": 2.2}}}, {"hop": "the proton moves to another O", "saddles_on_the_way": 1, "H_moves_Å": [1.73], "film's_change": {"furthest_move": "In by 0.72 Å", "move_over_0.5_Å": "1 In and 1 O", "bonds_broken": "1 In–O", "bonds_made": "2 In–O"}, "saddle": {"its_unstable_mode_moves_most": "H", "hydrogen": [{"nearest_O_Å": 1.24, "next_O_Å": 1.25, "between_those_O_Å": 2.49, "nearest_O's_metals": "Zn at 1.97 Å (4 O), In at 2.22 Å (5 O), In at 2.22 Å (5 O)", "Bader_charge_e": 0.59}], "atoms_within_3.5_Å_of_the_moving_H_xyz": "H 0.00 0.00 0.00; O -0.22 0.98 -0.72; O 0.40 -0.97 0.68; In 1.96 1.08 -0.29; In -1.59 -1.60 0.88; O -1.69 0.74 1.63; Zn -1.37 0.32 -2.17; O 2.13 -0.80 -1.36; O -2.38 -1.11 -1.03; In -1.92 2.18 0.04; O 1.47 2.23 1.38; In 1.14 -2.78 -0.64; In -0.11 1.84 2.65; In 1.93 -1.34 2.33; O -0.90 -3.18 -0.36; O 3.31 -0.01 1.07", "imaginary_wavenumber_cm⁻¹": 1135}, "end": {"hydrogen_is": "a hydroxyl", "hydrogen": [{"nearest_O_Å": 0.976, "next_O_Å": 2.04, "between_those_O_Å": 2.75, "nearest_O's_metals": "Zn at 2.00 Å (4 O), In at 2.33 Å (6 O), In at 2.36 Å (6 O)", "Bader_charge_e": 0.57}]}, "end_over_the_start_eV": {"r²SCAN": 0.26, "HSE06": 0.27, "DD-PBE0": 0.27, "HISS": 0.29, "HSE06, relaxed": 0.28}, "barrier_eV": {"r²SCAN": 0.63, "HSE06": 0.65, "DD-PBE0": 0.65, "HISS": 0.69, "HSE06, relaxed": 0.66}, "barrier's_range_across_methods": {"eV": 0.05, "percent_of_their_mean": 8}, "zero-point_change_eV": -0.1, "rates": {"100 °C": {"prefactor_THz": 50.0, "log10_of_the_rate_per_second": {"r²SCAN": 5.1, "HSE06": 4.9, "DD-PBE0": 4.9, "HISS": 4.4, "HSE06, relaxed": 4.8}, "range_in_decades": 0.7, "H's_rate_over_D's": 5.6}, "250 °C": {"prefactor_THz": 13.0, "log10_of_the_rate_per_second": {"r²SCAN": 7.0, "HSE06": 6.9, "DD-PBE0": 6.8, "HISS": 6.5, "HSE06, relaxed": 6.8}, "range_in_decades": 0.5, "H's_rate_over_D's": 3.1}, "400 °C": {"prefactor_THz": 6.7, "log10_of_the_rate_per_second": {"r²SCAN": 8.1, "HSE06": 8.0, "DD-PBE0": 8.0, "HISS": 7.7, "HSE06, relaxed": 7.9}, "range_in_decades": 0.4, "H's_rate_over_D's": 2.4}}}], "notes": ["1 of the lowest hops didn't hold at the full cutoff."]}, {"charge": "−1", "start": {"hydrogen_is": "H on metal", "hydrogen": [{"nearest_O_Å": 2.458, "its_metals": "In at 1.91 Å (5 O), In at 1.92 Å (5 O)", "Bader_charge_e": -0.42}]}, "search": "22 relaxations at neighbouring places, 13 NEBs and 22 saddles", "ionising": "It can give electrons to the conduction band, as it becomes a hydroxyl. In r²SCAN the lowest such way found has its top 0.65 eV over the start. That is only an upper bound, and has no rate, since the band lies well over its true edge at this k-point.", "hops": "None with a converged saddle and its electrons trapped all the way was found within about 2.5 eV, which doesn't show that there is none."}], "note_on_the_runs": "A run of rough relaxations has up to four, with the time of all and the steps of the longest.", "run_times": ["rough r²SCAN relaxations of a search, in our DFT code, 5 runs (169 atoms): 124 to 546 s each on 4 vCPUs (AMD EPYC).", "rough r²SCAN bands, with their saddles and descents, in our DFT code, 36 runs (169 atoms): 94 to 1,962 s each on 8 vCPUs (AMD EPYC, Intel Xeon).", "r²SCAN saddle search and single point, in our DFT code, 3 runs (169 atoms): 212 to 377 s each on 8 vCPUs (AMD EPYC, Intel Xeon).", "single points in HSE06, DD-PBE0, HISS, with the search for lower states, in our DFT code, 5 runs (169 atoms): 38 to 61 s each on one H200.", "HSE06 saddle search and single point, in our DFT code, 2 runs (169 atoms): 28 to 31 s each on one H200.", "r²SCAN relaxation and single point, in our DFT code, 3 runs (169 atoms): 147 to 165 s each on 8 vCPUs (AMD EPYC).", "HSE06 relaxation and single point, in our DFT code, 3 runs (169 atoms): 20 to 49 s each on one H200.", "the whole cell's rough r²SCAN force constants, by finite differences, in our DFT code, 4 runs (169 atoms): 180 to 219 s each on one H200.", "rough r²SCAN relaxations of a search, in our DFT code, 6 runs (169 atoms): 87 to 397 s each on 8 vCPUs (AMD EPYC)."]}